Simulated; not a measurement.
{"formula": "Pa6NCl15", "space_group": "Im-3m", "property": "Bader charges", "method": {"name": "r²SCAN+rVV10, with Bader's analysis of the density", "program": "our DFT code", "known_error": "In our tests on over 100 crystals, our DFT code's and VASP's mean charges of an element differed by 0.01 e in the median, and by about 0.3 e at most, in perchlorates, where our DFT code's match a calculation with all the electrons."}, "notes": ["A Bader charge is not an oxidation state: in a salt it's usually smaller, and in an alloy it also counts how the atoms share the space.", "Our own script averages the atoms' charges, and gives any maximum of the density on a bond between two like atoms of a non-metal or metalloid to those atoms.", "The values leave out spin–orbit coupling.", "The remaining notes are on the crystal's structure and ground state.", "Few compounds of Pa have been made, so a missing competing phase is likelier than usual.", "A partly filled 5f shell has several states in r²SCAN, and a calculation can end in one that is up to 0.1 eV per atom above the lowest, with another gap and another ranking of the magnetic orders.", "r²SCAN puts the filled 5f levels of protactinium too high and the empty ones too low, so the real gap may be much wider than r²SCAN's, as it was by 1.5 to 2 eV in our tests of three dioxides.", "With spin–orbit coupling a gap in r²SCAN+rVV10 is usually too narrow, so it needn't be nearer the real one than the gap without.", "r²SCAN+rVV10 can choose the wrong magnetic order, or give one to a crystal that really has none."], "caution": "Some of these results are doubtful; see the notes after them.", "values": {"mean_charges_e": null}, "structure": {"cell": {"a": 10.496}, "sites": [["Pa", "12e", 0.2336, 0, 0], ["N", "2a", 0, 0, 0], ["Cl", "6b", 0, 0.5, 0.5], ["Cl", "24h", 0, 0.2567, 0.2567]], "relaxed_in": "r²SCAN+rVV10", "starting_structure": "a calculated one from the Alexandria database"}, "ground_state": {"method": "r²SCAN+rVV10", "program": "our DFT code", "energy_above_hull_meV_per_atom": 106, "magnetic_order": "ferromagnetic", "kind_of_order_is_decided_in_this_method": false}, "notes_on_the_results": {"notes": ["A run for this analysis departs from the ground state's: the energy differs by over 25 meV per atom. So one of the two isn't converged, or they are in different states. For that reason its figures, which follow, don't count as the crystal's values.", "Bader charges, in e, as each element's mean: Pa +1.97, N −1.95 and Cl −0.66.", "The atoms' regions have mean volumes, in Å³, of: Pa 20.7, N 12.1 and Cl 29.4.", "The remaining notes are on the crystal's structure and ground state.", "The ground state's moments on protactinium are the spins alone, without the orbital moments that spin–orbit coupling brings. The real moments on protactinium, and their order, may be quite different, or they may vanish.", "The magnetic order is undecided, since the lowest states are too close to rank with confidence."]}, "run_times": {"this_property": ["Our DFT code, r²SCAN+rVV10 single point with Bader charges (22 atoms, 6×6×6 k-mesh, spin-polarised): 3.6 min on 16 vCPUs (Intel Xeon)."]}}